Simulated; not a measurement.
{"formula": "Sc2AgGa2", "space_group": "C2/m", "property": "relaxed structure and formation energy", "method": {"name": "r²SCAN", "program": "dft", "known_error": "On alloys and other crystals with few anions or none in our tests, it missed measured formation enthalpies by 0.05 eV per atom and volumes by 1.5% on average. Its competing phases and elements may have used any of our builds. Put on one zero, their energies agreed within 0.13 meV per atom in nine of ten, but about one magnetic run in fifty ended in another state."}, "notes": ["A learned potential took the relaxation's first steps, and DFT finished it. No distortion of lower symmetry was looked for, except any that an order of spins or orbitals brings, so the crystal may be unstable against one.", "The hull is built from a list of measured and predicted phases of these elements, in the same method. Most of those were relaxed by a learned potential and then loosely by DFT, which in a few left the potential's cell as it was.", "In our tests the cohesive energies of 22 transition metals missed by 0.4 eV per atom on average, and a compound carries its elements' errors in proportion.", "The states at the Fermi level are averaged over about 0.1 eV.", "A label such as Sc1 counts that element's sites, in the structure's order.", "The formation energy is relative to hcp Sc (ferromagnetic in r²SCAN, unlike the real metal; the moments lower that metal by about 40 meV per Sc atom), fcc Ag and α-Ga."], "values": {"formation_energy_eV_per_atom": -0.532, "energy_above_hull_meV_per_atom": 30, "cohesive_energy_eV_per_atom": 3.85, "band_gap_eV": 0.0, "states_at_fermi_level_per_eV_per_atom": 0.51, "unenhanced_sommerfeld_coefficient_mJ_per_K2_per_mol_of_atoms": 1.2, "density_g_per_cm3": 5.84, "volume_Å3_per_atom": 19.18, "magnetic_order": "none", "dimensions_of_bonding": 3, "is_polar": false, "nearest_neighbours_Å": {"Ga–Ga": 2.46, "Ag–Ga": 2.53, "Sc–Ga": 2.86}, "neighbours": {"Sc1": "7 Ga at 2.88 to 3.43 Å, 4 Ag (2 at 2.99, 1 at 3.09 and 1 at 3.15 Å) and 2 Sc at 3.40 and 3.44 Å", "Sc2": "6 Ga at 2.86 to 3.08 Å, 2 Ag at 3.14 Å and 7 Sc at 3.24 to 3.79 Å", "Ag": "4 Ga (2 at 2.53, 1 at 2.63 and 1 at 2.75 Å) and 6 Sc at 2.99 to 3.15 Å", "Ga1": "1 Ga at 2.46 Å, 3 Ag (2 at 2.53 and 1 at 2.75 Å) and 5 Sc (1 at 2.87, 2 at 2.92 and 2 at 3.07 Å)", "Ga2": "1 Ga at 2.61 Å, 1 Ag at 2.63 Å and 7 Sc at 2.86 to 3.08 Å"}, "shortest_distances_of_other_pairs_Å": {"Ag–Ag": 3.41}, "lowest_mixture_of_other_formulas": [{"formula": "ScAgGa", "space_group": "Imm2", "share_of_atoms": 0.6, "formation_energy_eV_per_atom": -0.474, "structure_is_by_analogy": true}, {"formula": "ScGa", "space_group": "Cmcm", "share_of_atoms": 0.4, "formation_energy_eV_per_atom": -0.683, "structure_is_from": "the Materials Project"}], "energy_above_that_mixture_meV_per_atom": 26}, "structure": {"cell": {"a": 10.349, "b": 4.244, "c": 9.777, "beta": 116.68}, "sites": [["Sc", "4i", 0.0062, 0, 0.3273], ["Sc", "4i", 0.1745, 0, 0.0985], ["Ag", "4i", 0.2806, 0, 0.6478], ["Ga", "4i", 0.368, 0, 0.4204], ["Ga", "4i", 0.4647, 0, 0.1125]], "relaxed_in": "r²SCAN", "before_relaxation": {"source": "a calculated one from the Alexandria database", "space_group": "C2/m", "cell": {"a": 10.396, "b": 4.312, "c": 9.667, "beta": 115.94}, "sites": [["Sc", "4i", 0.0078, 0, 0.3286], ["Sc", "4i", 0.1721, 0, 0.0953], ["Ag", "4i", 0.2798, 0, 0.6483], ["Ga", "4i", 0.3686, 0, 0.4147], ["Ga", "4i", 0.4624, 0, 0.1153]]}}, "notes_on_the_results": {"notes": ["The crystal lies 30 meV per atom above another structure of this formula, one from OQMD in space group P4/mbm. That structure has a formation energy of −0.562 eV per atom and 18.8 Å³ per atom, and is listed with 10 atoms in its primitive cell. On its own mesh of k-points, that structure's gap is zero in r²SCAN.", "No lower state came from starting with parallel or opposed spins."]}, "run_times": {"relaxation_and_ground_state": ["The learned potential PET-MAD, first guess at the structure, which DFT may not use (10 atoms): 10 s on 4 vCPUs (AMD EPYC).", "r²SCAN single point, 3 runs (10 atoms): from 19 s (196 k-points, light settings) to 28 s (64 k-points, spin-polarised) on 4 vCPUs (Intel Xeon), summing to 67 s.", "r²SCAN single point, 9 runs: from 6 s (10 atoms, 196 k-points, spin-polarised, light settings) to 30 s (20 atoms, 100 k-points, spin-polarised, light settings) on 16 vCPUs, summing to 2.1 min.", "r²SCAN relaxation (10 atoms, 240 k-points, 6 steps): 13 s on 16 vCPUs (AMD EPYC).", "r²SCAN single point with band energies (10 atoms, 240 k-points, bands at 315 k-points): 19 s on 16 vCPUs (Intel Xeon).", "Together these used 48 vCPU-minutes."]}}